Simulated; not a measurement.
{"material": "amorphous SiO₂/largely crystalline HfO₂ with an oxide layer of 50% Al and 50% La", "family": "dipole layers between amorphous silica and largely crystalline hafnia", "design": {"dopant": "Al", "codopant": "La", "share": 50}, "added_cations_1e14_per_cm2": {"Al": 3.63, "La": 3.63}, "method": "Learned potentials made this structure. NEP89 quenched the two films, and PET-MAD relaxed them, and then, with every mass set to 25 u, melted the middle of the stack at 5000 K, held it at 3200 K for 4.5 ps, cooled it to 1400 K in 9 ps and then to 100 K, and relaxed it. r²SCAN at 500 eV (PAW, Γ point, dipole correction) then relaxed it for up to 12 steps, towards 0.12 eV/Å. Atoms tagged 0 stayed where the potentials put them, and those tagged 2 moved as one body. The undoped stacks' and crystalline oxides' values were calculated beforehand in the DFT code, with the same PAW files. A threshold shift is the vacuum step of a blank, which is the same stack with a layer of HfO₂, less this stack's.", "check_against_measurements": "This method missed its check: for six elements, differences between mean shifts were 0.32 V off, where 0.25 was allowed and predicting no change gives 0.44. That supports a large change's direction, and not its size. The other quantities are unchecked. Measured with Al alone, in other stacks: +40 mV for each 10¹⁴/cm² (Suarez-Segovia et al., IEEE Electron Device Letters), and +0.12 V for 0.56 nm of its oxide (Zheng et al., IEEE Transactions on Electron Devices, 2022).", "limits": "There is no silicon channel, gate metal or fixed charge, and the layer was put at the interface by hand. The potentials have no explicit long-range electrostatics. PET-MAD's energies favour large dipoles more than r²SCAN's do, so it probably exaggerates differences between layers. The slab's free faces can set its gap. The melt's height is fixed by an assumed volume for each oxide, which the added thickness mostly repeats.", "note": "This is one small glass. Its step scatters from glass to glass by 0.6 to 1.2 V, depending on the layer, so only the mean of many is a prediction. A state's shares are as the DFT code divides it among the atoms, and another division would give other shares.", "zero_of_the_shifts": "The blank only adds HfO₂ to HfO₂, which should shift nothing, yet its vacuum step lies 0.26 ± 0.05 V from that of the stack with no layer, for an unknown cause. So the zero of these shifts is unsure by about that much, and those from the blank were mostly more negative than the measured ones.", "threshold_shift_of_all_cells_V": {"mean": -0.405, "standard_error": 0.08, "cells": 128, "mean_from_the_stack_with_no_layer": -0.14}, "r2SCAN": {"vacuum_step_hafnia_less_silica_eV": -1.508, "slab_gap_eV": 4.108, "highest_filled_state_shares": {"Si": 0.0, "O": 0.94, "Hf": 0.0, "La": 0.04, "Al": 0.02}, "lowest_empty_state_shares": {"Si": 0.0, "O": 0.41, "Hf": 0.59, "La": 0.0, "Al": 0.0}, "threshold_shift_V": 0.115, "largest_force_left_eV_per_angstrom": 0.081, "dopants": {"Al": {"effective_coordination_number": 3.88, "oxygen_bond_angstrom": 1.749, "share_of_its_oxygens_on_Si": 0.43, "share_of_its_oxygens_on_Hf": 0.21}, "La": {"effective_coordination_number": 4.96, "oxygen_bond_angstrom": 2.384, "share_of_its_oxygens_on_Si": 0.27, "share_of_its_oxygens_on_Hf": 0.47}}, "Si_O_Si_bridges": 44, "oxygens_on_one_Si": 8, "O_O_bonds": 0}, "structure_from_the_learned_potentials": {"cell_angstrom": [10.5, 10.5, 29.0], "elements": "Si O O O O O O O O O Si Si O Si O O O O O Si O O Si Si Si O O Si O O O O O Si Si Si Si O O O Si O Si O O Si O Si O O O O O O O Si Si O O Si O Si Si O O Si O O O O O Si Hf Hf O Hf Hf O O O Hf O Hf O O O O O O O O O O O Hf Hf O O O O O O O O O O O Hf O O O Hf O Hf Hf O Hf O O Hf O Hf Hf O O Hf O O Hf O O Hf Hf O Hf O O O Hf O Hf O O Hf O O La O O O O La O Al O La O Al O O La Al Al O", "tags": "01001000000011111010000110011010001111010101011010101011001001100001111011121212221222222221112211222112122112121211121212221112211121211112122111111111111111111111", "positions_angstrom": [[1.001, 0.464, 6.235], [0.776, 9.245, 10.035], [0.733, 9.462, 5.609], [10.414, 1.648, 5.894], [2.865, 8.592, 11.534], [9.079, 9.995, 8.573], [3.467, 5.588, 7.448], [7.79, 6.24, 5.247], [2.524, 7.428, 5.622], [0.857, 7.606, 7.56], [3.625, 1.691, 6.699], [9.263, 5.832, 5.83], [10.476, 2.458, 12.098], [4.289, 9.288, 11.828], [9.07, 6.818, 17.983], [9.236, 4.958, 11.902], [7.847, 6.801, 11.286], [1.061, 4.887, 7.797], [1.273, 0.04, 12.358], [0.24, 6.236, 8.19], [2.949, 3.075, 7.186], [9.174, 3.035, 7.927], [0.988, 7.881, 5.958], [8.94, 5.685, 10.514], [5.155, 10.11, 14.696], [4.939, 6.402, 5.299], [7.831, 2.153, 5.869], [1.398, 1.719, 12.428], [10.259, 6.296, 9.762], [4.55, 7.909, 7.38], [4.766, 2.141, 9.888], [6.599, 3.22, 7.927], [0.977, 0.293, 7.841], [2.572, 4.368, 8.06], [9.248, 1.79, 11.227], [0.054, 10.377, 9.121], [3.701, 3.127, 10.645], [7.416, 9.113, 10.435], [10.41, 6.859, 5.238], [5.52, 8.191, 12.034], [3.802, 6.824, 6.414], [8.148, 2.523, 10.259], [9.294, 2.764, 6.303], [7.988, 4.906, 9.475], [5.089, 1.95, 6.031], [6.597, 7.802, 10.894], [2.828, 4.022, 9.59], [7.906, 3.385, 8.904], [2.608, 2.215, 11.462], [3.947, 0.714, 7.932], [4.121, 9.922, 13.336], [9.305, 6.053, 7.454], [10.23, 1.049, 10.16], [6.349, 5.993, 7.409], [1.74, 1.927, 13.988], [7.405, 1.646, 13.538], [7.565, 9.588, 8.903], [6.233, 4.165, 5.472], [0.494, 8.016, 12.442], [6.339, 5.727, 5.803], [6.504, 0.295, 8.677], [4.97, 0.679, 9.229], [1.299, 9.063, 11.568], [2.498, 0.951, 5.788], [7.126, 8.416, 7.884], [6.422, 2.822, 6.34], [9.533, 4.225, 5.578], [5.875, 8.701, 15.01], [5.726, 7.16, 9.699], [6.256, 0.627, 14.082], [4.634, 10.151, 10.475], [5.906, 7.376, 8.114], [1.923, 2.797, 19.586], [8.85, 2.892, 19.612], [7.536, 10.486, 16.392], [8.882, 7.103, 23.334], [5.403, 8.271, 19.702], [1.878, 8.358, 21.749], [3.61, 9.539, 20.022], [1.882, 0.383, 21.944], [3.631, 9.77, 22.233], [5.381, 8.358, 21.751], [7.26, 5.485, 18.216], [0.134, 5.954, 23.757], [3.631, 3.147, 23.704], [8.881, 5.631, 21.948], [0.131, 8.393, 23.706], [5.38, 3.107, 21.748], [7.127, 3.146, 23.704], [7.13, 8.396, 23.709], [3.632, 0.706, 23.758], [6.811, 6.372, 16.514], [0.098, 6.98, 20.031], [3.547, 4.211, 20.056], [3.631, 4.518, 22.233], [0.131, 9.768, 22.236], [2.001, 1.462, 17.935], [1.734, 6.704, 18.18], [0.132, 3.145, 23.702], [7.13, 0.706, 23.762], [1.882, 3.108, 21.748], [7.166, 9.519, 20.098], [0.121, 4.24, 20.119], [3.632, 5.956, 23.76], [5.395, 4.508, 18.228], [8.88, 8.358, 21.751], [5.383, 0.382, 21.944], [0.238, 0.28, 18.305], [3.68, 1.713, 19.772], [5.38, 5.632, 21.944], [3.569, 5.697, 16.403], [7.131, 9.768, 22.238], [0.219, 9.497, 20.05], [1.883, 7.103, 23.331], [5.406, 2.933, 19.594], [8.934, 4.295, 18.099], [7.082, 0.293, 18.359], [8.88, 0.382, 21.948], [5.433, 9.454, 18.119], [5.382, 1.853, 23.331], [3.847, 7.031, 19.475], [8.881, 1.854, 23.333], [5.381, 7.103, 23.334], [7.13, 5.957, 23.758], [7.141, 1.756, 19.854], [3.734, 0.312, 18.213], [5.426, 1.533, 18.014], [0.132, 0.706, 23.758], [1.882, 1.855, 23.331], [8.916, 6.829, 14.092], [8.982, 9.492, 18.202], [1.888, 8.177, 19.58], [7.13, 4.519, 22.233], [8.776, 1.63, 17.914], [0.132, 4.519, 22.232], [0.13, 1.735, 19.727], [7.193, 4.266, 20.072], [0.182, 8.494, 15.176], [8.919, 8.136, 19.648], [1.884, 5.633, 21.941], [0.115, 5.563, 18.587], [3.627, 8.397, 23.703], [8.88, 3.107, 21.749], [3.425, 5.432, 18.299], [4.038, 0.015, 15.867], [4.525, 4.146, 11.516], [1.676, 10.215, 15.009], [1.745, 4.175, 18.043], [7.017, 7.029, 19.502], [8.336, 0.99, 12.316], [10.433, 0.552, 16.273], [5.094, 6.496, 14.956], [4.295, 4.328, 14.237], [8.798, 1.199, 16.157], [8.42, 2.057, 14.734], [2.24, 4.117, 15.081], [1.9, 9.482, 17.996], [8.124, 5.842, 12.942], [6.478, 5.535, 13.281], [1.163, 5.807, 14.359], [8.323, 8.259, 15.977], [5.464, 4.102, 12.961], [0.179, 7.185, 13.974], [6.66, 2.889, 12.911]]}, "structure_after_r2SCAN": {"cell_angstrom": [10.5, 10.5, 29.0], "elements": "Si O O O O O O O O O Si Si O Si O O O O O Si O O Si Si Si O O Si O O O O O Si Si Si Si O O O Si O Si O O Si O Si O O O O O O O Si Si O O Si O Si Si O O Si O O O O O Si Hf Hf O Hf Hf O O O Hf O Hf O O O O O O O O O O O Hf Hf O O O O O O O O O O O Hf O O O Hf O Hf Hf O Hf O O Hf O Hf Hf O O Hf O O Hf O O Hf Hf O Hf O O O Hf O Hf O O Hf O O La O O O O La O Al O La O Al O O La Al Al O", "tags": "01001000000011111010000110011010001111010101011010101011001001100001111011121212221222222221112211222112122112121211121212221112211121211112122111111111111111111111", "positions_angstrom": [[1.001, 0.464, 6.235], [0.84, 9.282, 10.026], [0.733, 9.462, 5.609], [10.414, 1.648, 5.894], [2.931, 8.689, 11.577], [9.079, 9.995, 8.573], [3.467, 5.588, 7.448], [7.79, 6.24, 5.247], [2.524, 7.428, 5.622], [0.857, 7.606, 7.56], [3.625, 1.691, 6.699], [9.263, 5.832, 5.83], [10.578, 2.552, 12.0], [4.362, 9.376, 11.832], [9.31, 7.205, 17.868], [9.302, 4.997, 11.892], [7.904, 6.839, 11.249], [1.061, 4.887, 7.797], [1.338, 0.138, 12.34], [0.24, 6.236, 8.19], [2.949, 3.075, 7.186], [9.174, 3.035, 7.927], [0.988, 7.881, 5.958], [8.966, 5.7, 10.5], [5.3, 10.362, 14.651], [4.939, 6.402, 5.299], [7.831, 2.153, 5.869], [1.484, 1.817, 12.389], [10.28, 6.315, 9.755], [4.55, 7.909, 7.38], [4.816, 2.199, 9.833], [6.599, 3.22, 7.927], [0.977, 0.293, 7.841], [2.572, 4.368, 8.06], [9.324, 1.846, 11.2], [0.061, 10.376, 9.114], [3.767, 3.184, 10.61], [7.419, 9.135, 10.439], [10.41, 6.859, 5.238], [5.553, 8.229, 12.044], [3.802, 6.824, 6.414], [8.176, 2.518, 10.248], [9.294, 2.764, 6.303], [8.009, 4.903, 9.482], [5.089, 1.95, 6.031], [6.623, 7.811, 10.893], [2.838, 4.05, 9.589], [7.906, 3.385, 8.904], [2.713, 2.235, 11.423], [3.947, 0.714, 7.932], [4.257, 10.076, 13.317], [9.305, 6.053, 7.454], [10.256, 1.059, 10.138], [6.349, 5.993, 7.409], [1.844, 2.08, 13.938], [7.529, 1.882, 13.483], [7.565, 9.588, 8.903], [6.233, 4.165, 5.472], [0.554, 8.092, 12.408], [6.339, 5.727, 5.803], [6.504, 0.295, 8.677], [4.99, 0.719, 9.212], [1.361, 9.153, 11.564], [2.498, 0.951, 5.788], [7.126, 8.416, 7.884], [6.422, 2.822, 6.34], [9.533, 4.225, 5.578], [6.051, 8.979, 14.971], [5.74, 7.168, 9.706], [6.353, 0.92, 14.061], [4.681, 10.212, 10.476], [5.906, 7.376, 8.114], [2.184, 3.199, 19.458], [9.125, 3.296, 19.476], [7.774, 10.854, 16.286], [9.165, 7.51, 23.198], [5.67, 8.673, 19.574], [2.162, 8.764, 21.613], [3.871, 9.947, 19.886], [2.165, 0.789, 21.808], [3.914, 10.176, 22.097], [5.664, 8.764, 21.615], [7.531, 5.869, 18.094], [0.417, 6.36, 23.621], [3.914, 3.553, 23.568], [9.164, 6.037, 21.812], [0.414, 8.8, 23.57], [5.663, 3.513, 21.612], [7.41, 3.552, 23.567], [7.414, 8.802, 23.573], [3.916, 1.113, 23.622], [7.026, 6.717, 16.404], [0.371, 7.391, 19.885], [3.808, 4.62, 19.926], [3.914, 4.925, 22.097], [0.414, 10.175, 22.1], [2.246, 1.862, 17.818], [2.012, 7.105, 18.054], [0.415, 3.552, 23.566], [7.413, 1.113, 23.626], [2.165, 3.515, 21.612], [7.435, 9.924, 19.974], [0.408, 4.656, 19.98], [3.915, 6.362, 23.624], [5.659, 4.897, 18.117], [9.163, 8.764, 21.615], [5.666, 0.788, 21.808], [0.481, 0.685, 18.194], [3.944, 2.122, 19.64], [5.663, 6.039, 21.808], [3.781, 6.015, 16.268], [7.414, 10.175, 22.102], [0.498, 9.909, 19.916], [2.166, 7.509, 23.195], [5.67, 3.33, 19.458], [9.212, 4.68, 17.961], [7.336, 0.691, 18.241], [9.163, 0.788, 21.812], [5.7, 9.859, 18.001], [5.665, 2.26, 23.195], [4.125, 7.446, 19.314], [9.164, 2.26, 23.197], [5.664, 7.51, 23.198], [7.413, 6.363, 23.622], [7.416, 2.168, 19.716], [3.991, 0.708, 18.083], [5.683, 1.936, 17.887], [0.415, 1.112, 23.622], [2.165, 2.262, 23.195], [9.02, 6.971, 14.052], [9.236, 9.886, 18.091], [2.16, 8.584, 19.435], [7.413, 4.926, 22.097], [9.061, 2.016, 17.784], [0.415, 4.925, 22.096], [0.389, 2.141, 19.614], [7.476, 4.674, 19.942], [0.301, 8.683, 15.105], [9.175, 8.529, 19.514], [2.167, 6.04, 21.805], [0.385, 5.971, 18.442], [3.91, 8.803, 23.567], [9.163, 3.514, 21.613], [3.691, 5.827, 18.174], [4.212, 0.324, 15.813], [4.59, 4.228, 11.452], [1.862, 10.376, 14.98], [2.014, 4.564, 17.904], [7.268, 7.435, 19.356], [8.455, 1.086, 12.352], [10.652, 0.872, 16.147], [5.312, 6.733, 14.816], [4.422, 4.49, 14.171], [9.033, 1.553, 16.035], [8.542, 2.404, 14.64], [2.405, 4.29, 15.087], [2.144, 9.872, 17.841], [8.255, 5.93, 12.935], [6.589, 5.658, 13.202], [1.248, 5.966, 14.413], [8.499, 8.596, 15.86], [5.553, 4.239, 12.876], [0.276, 7.322, 13.961], [6.787, 3.068, 12.758]]}, "run_times": ["melt and quench of 2 cells with the learned potential PET-MAD, 64 runs (164 atoms): 2,289 to 4,539 s each on 4 vCPUs (AMD EPYC, Intel Xeon).", "r²SCAN relaxation, 128 runs (164 atoms): 127 to 995 s each on 16 vCPUs (AMD EPYC, Intel Xeon).", "HSE06 single point, 4 runs (164 atoms): 463 to 758 s each on 16 vCPUs (AMD EPYC)."]}